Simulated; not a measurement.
{"formula": "BaPd(SO4)2", "space_group": "C2/m", "property": "Seebeck coefficient against doping and temperature", "of": {"carriers": "holes"}, "method": {"name": "Boltzmann equation at a constant relaxation time, on HSE06's bands with spin–orbit coupling, as our own script fitted them to its levels and r²SCAN's", "program": "The DFT code and BoltzTraP2 26.3.1", "known_error": "In our only tests with gaps over 1 eV in r²SCAN, on three oxides and TiCoSb, whose gaps reach 2.2 eV, it fell short of all 14 measured coefficients, typically by a third."}, "notes": ["BoltzTraP2 interpolated the bands from 197 k-points that symmetry leaves distinct, and misses further points near the edges by about 1 meV.", "Each mass is that of one parabolic band with as many holes and the same conductivity or Seebeck coefficient.", "While one sign of carrier conducts, the coefficient depends on how the relaxation time changes with energy, and not on its length. The second set of values has scattering in proportion to the density of states, which in doped crystals missed measurements by more, nearly always falling short, and sometimes had the wrong sign.", "The highest power factor is sought among the dopings of 10¹⁷ to 10²¹ per cm³ that give the coefficient the carriers' own sign, and leave the Fermi level within 0.5 eV of the gap.", "Doping only moves the Fermi level in the static crystal's bands, which is crude at 10²¹ per cm³. Phonon drag and polarons are left out, and whether the crystal can be so doped or so heated isn't calculated.", "The remaining notes are on the crystal's structure and ground state.", "In our tests on compounds of Rh, Ir, Pd, Pt or Au with oxygen or a halogen, the gap in r²SCAN was typically 30 to 50% narrower than HSE06's, which may itself be too wide."], "caution": "Some of these results are doubtful; see the notes after them.", "values": {"net_doping_per_cm3": [1e+18, 1e+19, 1e+20, 1e+21], "seebeck_coefficient_microvolt_per_K": {"300 K": [761, 562, 363, 158], "600 K": [784, 586, 387, 181], "900 K": [798, 599, 400, 196]}, "seebeck_coefficient_with_scattering_by_density_of_states_microvolt_per_K": {"300 K": [790, 591, 392, 186], "600 K": [801, 603, 404, 196], "900 K": [805, 607, 407, 201]}, "seebeck_coefficient_by_axis_microvolt_per_K": {"best conducting": {"300 K": [762, 564, 365, 159], "600 K": [784, 586, 387, 181], "900 K": [796, 597, 398, 194]}, "second": {"300 K": [687, 489, 290, 82], "600 K": [779, 580, 384, 206], "900 K": [868, 670, 473, 288]}, "third": {"300 K": [759, 561, 362, 159], "600 K": [816, 617, 418, 219], "900 K": [847, 649, 450, 253]}}, "conductivity_over_relaxation_time_1e18_per_ohm_m_s": {"300 K": [0.0049, 0.049, 0.48, 4.7], "600 K": [0.0042, 0.042, 0.42, 4.0], "900 K": [0.0035, 0.035, 0.35, 3.3]}, "conductivity_over_relaxation_time_by_axis_1e18_per_ohm_m_s": {"best conducting": {"300 K": [0.014, 0.14, 1.4, 14], "600 K": [0.012, 0.12, 1.2, 12], "900 K": [0.01, 0.1, 1.0, 9.6]}, "second": {"300 K": [0.00035, 0.0035, 0.034, 0.23], "600 K": [0.0002, 0.002, 0.02, 0.17], "900 K": [0.0002, 0.002, 0.02, 0.19]}, "third": {"300 K": [4.9e-05, 0.00049, 0.0049, 0.046], "600 K": [4.7e-05, 0.00047, 0.0047, 0.046], "900 K": [4.8e-05, 0.00048, 0.0048, 0.048]}}, "fermi_level_below_the_valence_band_top_eV": {"300 K": [-0.18, -0.12, -0.06, 0.01], "600 K": [-0.4, -0.28, -0.16, -0.02], "900 K": [-0.62, -0.44, -0.26, -0.07]}, "conductivity_mass_in_electron_masses": {"300 K": [5.8, 5.8, 5.8, 6.0], "600 K": [6.7, 6.7, 6.8, 7.1], "900 K": [8.1, 8.1, 8.1, 8.6]}, "seebeck_mass_in_electron_masses": {"300 K": [7.9, 7.9, 7.8, 6.6], "600 K": [4.8, 4.8, 4.7, 4.1], "900 K": [3.5, 3.5, 3.5, 3.1]}, "highest_power_factor_over_relaxation_time_1e10_W_per_m_K2_s": {"300 K": 12, "600 K": 13, "900 K": 13}, "doping_at_that_power_factor_per_cm3": {"300 K": 7e+20, "600 K": 9e+20, "900 K": 1e+21}, "seebeck_coefficient_at_that_power_factor_microvolt_per_K": {"300 K": 190, "600 K": 196, "900 K": 200}, "gap_of_these_bands_eV": 3.32}, "structure": {"cell": {"a": 10.408, "b": 5.069, "c": 8.14, "beta": 118.7}, "sites": [["Ba", "2a", 0, 0, 0], ["Pd", "2c", 0, 0, 0.5], ["S", "4i", 0.406, 0, 0.232], ["O", "4i", 0.285, 0, 0.2724], ["O", "4i", 0.3637, 0, 0.0317], ["O", "8j", 0.0027, 0.2606, 0.314]], "relaxed_in": "r²SCAN", "starting_structure": "a calculated one from the Alexandria database"}, "ground_state": {"method": "r²SCAN", "program": "dft", "energy_above_hull_meV_per_atom": 25, "magnetic_order": "none"}, "notes_on_the_results": {"notes": ["The holes are so heavy that they may hop rather than move in bands, which the calculation assumes.", "The bands are r²SCAN's, corrected by a fit to HSE06's own levels at 50 k-points. Near the edges the fit misses a point that is left out of it by about 2 meV, on average.", "The bands have a gap of 3.32 eV, against a gap of 1.60 eV in r²SCAN with spin–orbit coupling.", "Within 0.3 eV of their top, the valence bands have maxima at the zone-boundary point k = (0.5, 0.5, −0.5) (one valley) and at the zone-boundary point k = (0.5, 0.5, −0.5) (one valley, 0.28 eV lower). Here k is in the reciprocal axes of the conventional cell. Valleys with a barrier of under 15 meV between them count as one.", "The values without an axis are for grains of all orientations side by side. In so low a symmetry the axes are the conductivity's principal ones, which are found anew at each doping and temperature. It can conduct under 5% as well along the second and along the third as it does at best, so the coefficient there is of little use."]}, "run_times": {"this_property": ["r²SCAN+SOC single point with band energies, 3 runs (12 atoms, 60 k-points): from 9 s (bands at 11 k-points) to 35 s (bands at 159 k-points) on 16 vCPUs (AMD EPYC), summing to 63 s.", "Gaussian-process model of a hybrid's correction to the bands, 3 runs: 1 s each on 4 vCPUs, summing to 3 s.", "HSE06+SOC single point with band energies, 2 runs (12 atoms, 24 k-points, light settings): 43 s (bands at 22 k-points) and 61 s (bands at 17 k-points) on 16 vCPUs (AMD EPYC).", "BoltzTraP2, band interpolation and Boltzmann transport (12 atoms, 5 bands, 197 irreducible k-points): 4 s on 4 vCPUs (Intel Xeon).", "BoltzTraP2, band interpolation and search for valleys (12 atoms, 5 bands, 197 irreducible k-points): 2 s on 4 vCPUs (Intel Xeon).", "Together these used 45 vCPU-minutes."]}}